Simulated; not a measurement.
{"property": "hyperfine couplings of a paramagnetic defect, as ESR and ENDOR would see them", "host": "4H-SiC", "formula": "SiC", "defect": "Ge on a site of Si next to a vacancy of C", "symbol": "Ge_Si–v_C", "charge": 1, "spin_S": "1/2", "lies_on": "the hexagonal site of Si and the quasi-cubic site of C", "method": "Every coupling is calculated by DFT, and not measured, in the plane-wave PAW program VASP 6.6.1 (a patched build), with the tensors as in Szász, Hornos, Marsman and Gali (Phys. Rev. B 88, 075202). Each is under its method's name: the screened hybrid HSE06; DD-PBE0, an unscreened hybrid with a share of 1/ε∞ = 0.151 of exact exchange (with ε∞ from r²SCAN in our DFT code); the meta-GGA r²SCAN; or the GGA PBEsol. With less exact exchange a trapped carrier tends to spread further. The cell has 160 sites, on r²SCAN's lattice from our DFT code, with the Γ point alone, a cutoff of 400 eV and the PAW files C, Ge_d_GW and Si_GW. The starting structure and the spin came from an earlier search over sites, shapes and spins, in r²SCAN and HSE06 in our DFT code. HSE06 relaxed it at that spin, aiming at forces under 0.05 eV/Å. Each method was then made self-consistent at that one structure and spin, from HSE06's orbitals. To show the one k-point's error, which is probably smaller in the hybrids, PBEsol was also run on a 2×2×2 Monkhorst–Pack mesh. The contact term includes VASP's perturbative term for the core's polarisation at C, which VASP finds with a GGA's potential in every method. It leaves out the frozen core's polarisation at Ge and Si. The calculation is scalar-relativistic, with no spin–orbit coupling, and so has no g shift and no orbital term. It has no vibrations either. Nuclear spins, moments and abundances are from EasySpin's table, after Stone (IAEA INDC(NDS)-0658 and 0650).", "lab_check": "For nuclei other than transition-metal guests' own, the method passed its check against 73 measured couplings of 45 centres: HSE06's median error in a coupling's size was 7%, with 65 within 30%. DD-PBE0's was 7%, r²SCAN's 10% and PBEsol's 19%. HSE06's median error in 16 measured quadrupole couplings' sizes was 8%, and 58 of 71 centres had the point group of their source's model. Signs weren't checked, and many of the measured values were read from abstracts or from others' tables. Another 8 measured centres have no finished calculation.", "known_error": "In tests in HSE06 on a few centres, the largest coupling of the atom with the most spin changed by up to 7% in a cell twice as large (5 centres, in SiC, AlN, Si₃N₄ and HfO₂), by up to 3% with a higher cutoff and finer grids (9 centres), and by under 1% when relaxed further (10). In the first two of those tests, weaker couplings changed by up to 11% and 6%. All of those were at the Γ point. For five more centres in smaller cells of InGaZnO₄, In₂O₃ and ZnO, three of them at a mean-value point, the higher cutoff and finer grids changed none by over 4%. In narrower gaps the spin reaches further, and the errors are larger: for Se⁺ in Si, in PBEsol, 512 sites on a mesh changed the nearest Si's coupling by about 20%, and a weaker one by over a factor of two. Each PAW file was tested on a few small radicals or free ions, against all-electron X2C in PySCF in the same functional, with the coupling's operator by our own code. Each isotope below has VASP's error in a for the worst test with s-like spin, and for the worst with pure p or d spin, whose a comes from polarisation alone, where there was such a test. Those errors are percentages of the all-electron HSE06 value, and a positive one lies on the side away from zero. With p or d spin, much of r²SCAN's and PBEsol's difference from HSE06 in a is this error in the core's treatment, so b and the atoms' spins compare the functionals more fairly. The field gradients weren't tested in that way. Quadrupole couplings of B, Zn, Ga, Ge and In may be somewhat off. Searching 61 defects again, with three times the random moves, found a lower state at 7 of their 183 stable charges (4%).", "definitions": "Couplings are for H = S·A·I, with the state's whole spin S, and include the sign of the isotope's magnetic moment. The isotropic part a is the contact term. The axial part b is half of the dipolar principal value of largest size, so an axial tensor has a + 2b along its axis and a − b across it. At g = 2, 28.0 MHz splits a line by 1 mT. Vzz is the electric field gradient's principal value of largest size, and η is |Vxx − Vyy|/|Vzz|. In the methods other than HSE06, b and Vzz are from the principal values whose axes lie nearest to HSE06's. An atom's spin is the net spin, in electrons, of all the space that is nearer to it than to any other atom, so a vacancy's is shared among its neighbours. The parts by angular momentum are those within its PAW sphere, which misses much of a diffuse orbital and can take in some of a neighbour's. Places are in Å from the defect's middle. They and the axes are in the Cartesian frame of the primitive cell below. A small v is a vacancy.", "structure_in_HSE06": {"in_words": "One Ge lies on a 4-fold site of Si, with 3 C at 1.95 to 2.01 Å. A 4-fold site of C is empty, 1.81 Å from the Ge.", "atoms_as_element_x_y_z_spin": ["Ge 0.75 0.43 0.25 0.14", "C 0.79 2.30 -0.30 0.04", "C 2.39 -0.47 -0.30 0.04", "Si -2.37 0.42 0.44 0.16", "Si -0.82 -2.26 0.44 0.16", "Si -0.67 -0.38 -2.23 0.13", "C 0.75 0.43 2.27 -0.01"]}, "spin_on_all_atoms_by_element": {"HSE06": {"C": 0.29, "Ge": 0.14, "Si": 0.56}, "DD-PBE0": {"C": 0.3, "Ge": 0.14, "Si": 0.56}, "r²SCAN": {"C": 0.29, "Ge": 0.14, "Si": 0.56}, "PBEsol": {"C": 0.32, "Ge": 0.14, "Si": 0.54}, "PBEsol on the mesh": {"C": 0.32, "Ge": 0.14, "Si": 0.55}}, "isotopes": {"⁷³Ge": {"I": "9/2", "γ/2π_MHz/T": -1.49, "Q_barn": -0.19, "natural_abundance_percent": 7.73, "tests_on_radicals": {"with s-like spin": {"all_electron_a_in_HSE06_MHz": -209, "VASP's_error_percent": {"HSE06": -3, "r²SCAN": -4, "PBEsol": 0}}, "with pure p spin": {"all_electron_a_in_HSE06_MHz": -60.2, "VASP's_error_percent": {"HSE06": -12, "r²SCAN": -18, "PBEsol": 1}}, "VASP's_error_in_b_in_HSE06_percent": -1}}, "²⁹Si": {"I": "1/2", "γ/2π_MHz/T": -8.465, "natural_abundance_percent": 4.6832, "tests_on_radicals": {"with s-like spin": {"all_electron_a_in_HSE06_MHz": -416, "VASP's_error_percent": {"HSE06": 1, "r²SCAN": -5, "PBEsol": 2}}, "with pure p spin": {"all_electron_a_in_HSE06_MHz": -145, "VASP's_error_percent": {"HSE06": 3, "r²SCAN": -15, "PBEsol": 8}}, "VASP's_error_in_b_in_HSE06_percent": -1}}, "¹³C": {"I": "1/2", "γ/2π_MHz/T": 10.708, "natural_abundance_percent": 1.07, "tests_on_radicals": {"with s-like spin": {"all_electron_a_in_HSE06_MHz": 288, "VASP's_error_percent": {"HSE06": 1, "r²SCAN": 9, "PBEsol": 5}}, "with pure p spin": {"all_electron_a_in_HSE06_MHz": 83.2, "VASP's_error_percent": {"HSE06": 5, "r²SCAN": 40, "PBEsol": 19}}, "VASP's_error_in_b_in_HSE06_percent": 3}}}, "about_the_shells": "No symmetry was imposed on the runs. The approximate point group has those of the crystal's operations that keep the nearby atoms within 0.07 Å (0.2 Å in a flexible network, if its bonds match), and the main spins and their couplings within 15%, in HSE06 or on a mesh if one was run. Spins and tensors are averaged over it, since the supercell and its k-point often have less symmetry than the defect. Where they split like nuclei by more than that, the group found is too low. A shell is the nuclei of one element that lie about as far from the defect's middle and whose principal values match within about 5% of the largest, by symmetry or by chance. Its values are their mean, and its place, neighbours and axis are those of one of them. Only the defect's own atoms, those with the most spin and the most strongly coupled are given, and none that lies nearly as close to the defect's image in the next cell. The values are for one frozen structure, whose spin can be gathered on fewer atoms than ESR finds. A real centre that hops or tunnels between like distortions shows their average, and one on another of the host's sites may differ.", "approximate_point_group": "Cs", "shells": [{"nucleus": "⁷³Ge", "count": 1, "role": "the defect's own", "place_Å": "0.75 0.44 0.25", "from_the_nearest_atom_with_the_most_spin_Å": 3.12, "neighbours": "3 C at 1.95 to 2.01 Å", "spin_on_each_atom": {"HSE06": 0.145, "DD-PBE0": 0.141, "r²SCAN": 0.141, "PBEsol": 0.136, "PBEsol on the mesh": 0.136}, "spin_in_its_sphere_in_HSE06": {"s": 0.025, "p": 0.062, "d": 0.006}, "isotropic_a_MHz": {"HSE06": -85.0, "DD-PBE0": -83.5, "r²SCAN": -90.3, "PBEsol": -87.3, "PBEsol on the mesh": -83.5}, "axial_b_MHz": {"HSE06": -7.25, "DD-PBE0": -7.01, "r²SCAN": -7.29, "PBEsol": -6.6, "PBEsol on the mesh": -6.71}, "principal_values_in_HSE06_MHz": [-99.5, -78.4, -77.1], "axis_of_b_in_HSE06": "0.73 0.42 0.54", "quadrupole_coupling_eQVzz/h_MHz": {"HSE06": -44.5, "DD-PBE0": -43.3, "r²SCAN": -40.7, "PBEsol": -39.9, "PBEsol on the mesh": -37.9}, "η_in_HSE06": 0.51}, {"nucleus": "²⁹Si", "count": 2, "role": "the one with the most spin in HSE06", "place_Å": "-2.37 0.42 0.44", "neighbours": "3 C at 1.85 to 1.90 Å", "spin_on_each_atom": {"HSE06": 0.162, "DD-PBE0": 0.158, "r²SCAN": 0.164, "PBEsol": 0.147, "PBEsol on the mesh": 0.153}, "spin_in_its_sphere_in_HSE06": {"s": 0.015, "p": 0.051, "d": 0.006}, "isotropic_a_MHz": {"HSE06": -126, "DD-PBE0": -124, "r²SCAN": -148, "PBEsol": -122, "PBEsol on the mesh": -121}, "axial_b_MHz": {"HSE06": -17.7, "DD-PBE0": -17.3, "r²SCAN": -18.1, "PBEsol": -16.0, "PBEsol on the mesh": -16.6}, "principal_values_in_HSE06_MHz": [-161, -110, -107], "axis_of_b_in_HSE06": "0.78 -0.57 -0.26"}, {"nucleus": "²⁹Si", "count": 1, "place_Å": "-0.67 -0.38 -2.23", "from_the_nearest_atom_with_the_most_spin_Å": 3.27, "neighbours": "3 C at 1.84 to 1.89 Å", "spin_on_each_atom": {"HSE06": 0.126, "DD-PBE0": 0.125, "r²SCAN": 0.125, "PBEsol": 0.114, "PBEsol on the mesh": 0.11}, "spin_in_its_sphere_in_HSE06": {"s": 0.01, "p": 0.037, "d": 0.007}, "isotropic_a_MHz": {"HSE06": -87.5, "DD-PBE0": -88.4, "r²SCAN": -105, "PBEsol": -87.8, "PBEsol on the mesh": -81.4}, "axial_b_MHz": {"HSE06": -13.6, "DD-PBE0": -13.5, "r²SCAN": -13.8, "PBEsol": -12.0, "PBEsol on the mesh": -11.6}, "principal_values_in_HSE06_MHz": [-115, -74.9, -72.9], "axis_of_b_in_HSE06": "0.15 0.09 0.98"}, {"nucleus": "¹³C", "count": 2, "place_Å": "2.39 -0.47 -0.30", "from_the_nearest_atom_with_the_most_spin_Å": 3.75, "neighbours": "3 Si at 1.87 to 1.88 Å and 1 Ge at 1.95 Å", "spin_on_each_atom": {"HSE06": 0.042, "DD-PBE0": 0.042, "r²SCAN": 0.043, "PBEsol": 0.041, "PBEsol on the mesh": 0.041}, "spin_in_its_sphere_in_HSE06": {"s": 0.004, "p": 0.021}, "isotropic_a_MHz": {"HSE06": 23.1, "DD-PBE0": 22.5, "r²SCAN": 26.9, "PBEsol": 21.9, "PBEsol on the mesh": 20.1}, "core's_part_of_a_in_HSE06_MHz": -3.89, "axial_b_MHz": {"HSE06": 4.01, "DD-PBE0": 4.01, "r²SCAN": 4.24, "PBEsol": 3.91, "PBEsol on the mesh": 3.84}, "principal_values_in_HSE06_MHz": [31.1, 19.2, 19.0], "axis_of_b_in_HSE06": "0.99 -0.12 -0.08"}, {"nucleus": "¹³C", "count": 2, "place_Å": "0.82 -1.33 -2.78", "from_the_nearest_atom_with_the_most_spin_Å": 3.74, "neighbours": "4 Si at 1.85 to 1.91 Å", "spin_on_each_atom": {"HSE06": 0.027, "DD-PBE0": 0.026, "r²SCAN": 0.026, "PBEsol": 0.025, "PBEsol on the mesh": 0.024}, "spin_in_its_sphere_in_HSE06": {"s": 0.003, "p": 0.012}, "isotropic_a_MHz": {"HSE06": 17.4, "DD-PBE0": 17.0, "r²SCAN": 19.7, "PBEsol": 15.4, "PBEsol on the mesh": 13.8}, "core's_part_of_a_in_HSE06_MHz": -2.14, "axial_b_MHz": {"HSE06": 2.53, "DD-PBE0": 2.51, "r²SCAN": 2.49, "PBEsol": 2.35, "PBEsol on the mesh": 2.25}, "principal_values_in_HSE06_MHz": [22.5, 15.0, 14.8], "axis_of_b_in_HSE06": "-0.55 0.38 0.74"}, {"nucleus": "¹³C", "count": 2, "place_Å": "-3.85 -0.45 -0.25", "from_the_nearest_atom_with_the_most_spin_Å": 1.85, "neighbours": "4 Si at 1.85 to 1.89 Å", "spin_on_each_atom": {"HSE06": 0.031, "DD-PBE0": 0.03, "r²SCAN": 0.03, "PBEsol": 0.03, "PBEsol on the mesh": 0.031}, "spin_in_its_sphere_in_HSE06": {"s": 0.003, "p": 0.013}, "isotropic_a_MHz": {"HSE06": 15.5, "DD-PBE0": 14.5, "r²SCAN": 18.5, "PBEsol": 12.5, "PBEsol on the mesh": 13.7}, "core's_part_of_a_in_HSE06_MHz": -2.63, "axial_b_MHz": {"HSE06": 3.03, "DD-PBE0": 3.01, "r²SCAN": 3.08, "PBEsol": 2.9, "PBEsol on the mesh": 2.93}, "principal_values_in_HSE06_MHz": [21.5, 12.5, 12.4], "axis_of_b_in_HSE06": "0.99 0.11 0.11"}, {"nucleus": "¹³C", "count": 2, "place_Å": "-2.30 0.45 2.30", "from_the_nearest_atom_with_the_most_spin_Å": 1.86, "neighbours": "4 Si at 1.86 to 1.89 Å", "spin_on_each_atom": {"HSE06": 0.027, "DD-PBE0": 0.026, "r²SCAN": 0.026, "PBEsol": 0.025, "PBEsol on the mesh": 0.026}, "spin_in_its_sphere_in_HSE06": {"s": 0.002, "p": 0.011}, "isotropic_a_MHz": {"HSE06": 15.1, "DD-PBE0": 14.5, "r²SCAN": 17.7, "PBEsol": 12.8, "PBEsol on the mesh": 11.8}, "core's_part_of_a_in_HSE06_MHz": -2.04, "axial_b_MHz": {"HSE06": 2.52, "DD-PBE0": 2.48, "r²SCAN": 2.53, "PBEsol": 2.28, "PBEsol on the mesh": 2.38}, "principal_values_in_HSE06_MHz": [20.2, 12.8, 12.5], "axis_of_b_in_HSE06": "-0.43 0.25 0.87"}, {"nucleus": "²⁹Si", "count": 1, "place_Å": "-0.76 -0.44 2.92", "from_the_nearest_atom_with_the_most_spin_Å": 3.07, "neighbours": "4 C at 1.87 to 1.88 Å", "spin_on_each_atom": {"HSE06": 0.006, "DD-PBE0": 0.007, "r²SCAN": 0.006, "PBEsol": 0.007, "PBEsol on the mesh": 0.008}, "spin_in_its_sphere_in_HSE06": {"s": 0.001, "p": 0.003}, "isotropic_a_MHz": {"HSE06": -13.1, "DD-PBE0": -12.9, "r²SCAN": -15.3, "PBEsol": -12.3, "PBEsol on the mesh": -11.6}, "axial_b_MHz": {"HSE06": -1.37, "DD-PBE0": -1.37, "r²SCAN": -1.37, "PBEsol": -1.41, "PBEsol on the mesh": -1.61}, "principal_values_in_HSE06_MHz": [-15.8, -12.2, -11.3], "axis_of_b_in_HSE06": "0.85 0.49 0.19"}], "agreement_between_methods": {"about": "Each is against HSE06. The overlap is 1 − Σ|s − s′|/Σ(|s| + |s′|) over all atoms, and is 1 where their spins are the same. The counts and the mean are over the shells above that have a principal value of 5 MHz or more in HSE06, and the mean is of the changes' sizes, in the principal value whose axis lies nearest to that of HSE06's largest.", "DD-PBE0": {"overlap_of_the_atoms'_spins": 0.99, "shells_with_the_same_sign_of_a": "8 of 8", "same_strongest_shell": true, "mean_change_in_the_largest_principal_value_percent": 2}, "r²SCAN": {"overlap_of_the_atoms'_spins": 0.99, "shells_with_the_same_sign_of_a": "8 of 8", "same_strongest_shell": true, "mean_change_in_the_largest_principal_value_percent": 13}, "PBEsol": {"overlap_of_the_atoms'_spins": 0.94, "shells_with_the_same_sign_of_a": "8 of 8", "same_strongest_shell": true, "mean_change_in_the_largest_principal_value_percent": 7}}, "host_crystal": {"space_group": "P6_3mc", "primitive_cell_Å": ["3.0779 0.0000 0.0000", "-1.5390 2.6655 0.0000", "0.0000 0.0000 10.0772"], "supercell_matrix": [[0, 4, 0], [2, -1, -1], [-5, -2, 0]], "nearest_image_Å": 12.3}, "run_times": ["a rough start in PBEsol or PBEsol+U, an HSE06 relaxation, and the couplings in HSE06 and then in the three other methods, and in PBEsol on a mesh, in VASP (159 atoms): 2,609 s on 16 vCPUs (Intel Xeon)."]}